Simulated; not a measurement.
{"formula": "Ba2RuIr3O12", "space_group": "Cm", "property": "orbital make-up of the electronic states", "method": {"name": "r²SCAN, with Löwdin's projections of the states", "program": "our DFT code", "known_error": "In our tests on 61 crystals, our DFT code and VASP agreed within 0.05 eV on a centre and 1 point on a share nine times in ten, but another choice of orbitals often changes a share by 10 to 60% of itself, and typically moves a centre by 0.1 eV, or by 0.3 for an early metal's d and 0.7 for a metal's p."}, "notes": ["Our DFT code projects the states on free atoms' orbitals, made orthogonal by Löwdin's method, and our own script averages over energy, so counts and shares are approximate.", "A shell's centre is the mean energy of the middle 80% of its filled states, over all its element's atoms, and its marks are the means around their 10% and 90% points. Its count includes its share of the bonds, so a formally empty shell has one too.", "What a shell has below the lowest energy that is counted, as in the 2s bands of N, O and F, is left out, so its count can be short.", "Energies are from the Fermi level, and states are counted down to −12 eV, or −17 for Ba 5p. A shell may have gaps between its marks, so its centre is a mean and needn't be a level. Weight in a distant band can pull a mark far out, and the centre too.", "Densities of states are of both spins, and are converged to about 5%, except beside narrow peaks and in dips. Those at the Fermi level are averaged over about 0.1 eV, so beside a steep edge they take in its tail.", "The rest of the states lies in shells that aren't named, such as most elements' outer s, or in no orbital, as between the atoms. Most metals' empty p shells aren't projected on, so their neighbours' counts and shares take in part of that weight.", "The empty d shell of Ba is projected on for the shares, and not for the counts.", "The d shell of Ba is wide enough to take in part of the neighbours' states, so its weight at the Fermi level can be too high.", "These states are calculated without spin–orbit coupling, which would split Ba 5p and Ir 5d.", "The remaining notes are on the crystal's structure and ground state.", "Without a U, r²SCAN can turn an insulating oxide or halide with moments into a metal.", "The magnetic orders were compared without spin–orbit coupling, which is strong on Ru and Ir, and can change which is lowest.", "r²SCAN can give a metal moments that are too large, or that the real one lacks, and can choose the wrong order."], "caution": "The crystal's structure or ground state is in some doubt; see the notes after the results.", "values": {"filled_shells": {"Ba 5p": {"electrons_per_atom": 5.9, "centre_eV": -12.46, "lower_mark_eV": -12.6, "upper_mark_eV": -12.2}, "Ru 4d": {"electrons_per_atom": 5.5, "centre_eV": -4.57, "lower_mark_eV": -7.7, "upper_mark_eV": -0.8}, "Ir 5d": {"electrons_per_atom": 6.3, "centre_eV": -4.24, "lower_mark_eV": -7.7, "upper_mark_eV": -0.4}, "O 2p": {"electrons_per_atom": 4.9, "centre_eV": -3.92, "lower_mark_eV": -7.2, "upper_mark_eV": -1.2}}, "states_at_the_fermi_level_per_eV_per_atom": 0.25, "mean_states_per_eV_per_atom_in_ranges_from_the_fermi_level": {"−1.5 to 0 eV": 0.55, "−0.3 to 0 eV": 0.6, "0 to 0.3 eV": 0.22, "0 to 1.5 eV": 0.33}, "shares_at_the_fermi_level_percent": {"Ir 5d": 48, "O 2p": 44, "Ru 4d": 4, "Ba 5d": 2, "the rest": 3}, "states_at_the_fermi_level_per_eV_per_atom_of_its_element": {"Ba 5d": 0.044, "Ru 4d": 0.18, "Ir 5d": 0.73, "O 2p": 0.17}}, "structure": {"cell": {"a": 12.342, "b": 7.058, "c": 7.116, "beta": 125.01}, "sites": [["Ba", "2a", 0, 0, 0], ["Ba", "2a", 0.246, 0, 0.7615], ["Ru", "2a", 0.579, 0, 0.7693], ["Ir", "2a", 0.5805, 0, 0.2739], ["Ir", "4b", 0.3298, 0.2529, 0.2772], ["O", "2a", 0.2548, 0, 0.1774], ["O", "2a", 0.5045, 0, 0.9489], ["O", "2a", 0.6469, 0, 0.5878], ["O", "2a", 0.9039, 0, 0.3703], ["O", "4b", 0.197, 0.285, 0.3395], ["O", "4b", 0.2051, 0.3046, 0.9529], ["O", "4b", 0.4493, 0.2043, 0.182], ["O", "4b", 0.4555, 0.1966, 0.596]], "relaxed_in": "r²SCAN", "starting_structure": "a calculated one from the Alexandria database"}, "ground_state": {"method": "r²SCAN", "program": "our DFT code", "energy_above_hull_meV_per_atom": 54, "magnetic_order": "antiferromagnetic"}, "notes_on_the_results": {"notes": ["Within 1.5 eV of the Fermi level the density of states, per eV and atom and averaged over about 0.1 eV, is highest (0.76) at −0.75 eV. It stays above half of that from −1.18 to −0.08 eV. Within 1.5 eV of the Fermi level it is lowest (0.003) at the upper end of that range.", "The remaining notes are on the crystal's structure and ground state.", "The crystal's relaxation began in space group R-3m with 18 atoms in the primitive cell, and didn't keep that symmetry.", "Against the structure on which the magnetic orders were first compared, the lowest one's relaxation strains the crystal by up to 1.4% and shifts atoms by up to 0.73 Å.", "Spin–orbit coupling takes the ground state's density of states at the Fermi level from 0.25 to 0.34 per eV per atom."]}, "run_times": {"this_property": ["Our DFT code, r²SCAN single point with density of states, 2 runs (36 atoms, 6×6×6 k-mesh, 11×11×11 k-mesh for the density of states, spin-polarised): 31 to 32 min each on 16 vCPUs (Intel Xeon).", "Of these, the runs added for the analysis of the shells (methods run: r²SCAN) used 8.2 vCPU-hours.", "Of these, the runs added for the analysis of the Fermi level (methods run: r²SCAN) used 8.6 vCPU-hours.", "A calculation may also rest on runs that weren't added for it."]}}